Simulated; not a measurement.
{"reaction": "[Cd(CH₂N₅)(H₂O)₅]⁺ + CH₂N₅⁻ ⇌ [Cd(CH₂N₅)₂(H₂O)₄] + H₂O", "what": "Binding of CH₂N₅⁻, to give Cd(II) with 2 × 5-aminotetrazolate, at a net charge of 0", "ligand": {"name": "5-aminotetrazolate", "as_a_neutral_molecule": "CH₃N₅", "SMILES_without_its_movable_protons,_and_with_its_donors_numbered": "Nc1[n-:1][n:2][n:3][n:4]1"}, "about": "An equilibrium in water at 25 °C and infinite dilution, of the sort that decides what wet etches, cleans and polishes dissolve and keep in solution. A complex here has one central atom, and is given in its lowest form found, with whatever number of bound waters that has. Ions and ligands are crossed to fill series, so many of these species would really precipitate, polymerise or react further, or form too slowly to be seen, and none of that is considered.", "series": ["Binding of CH₂N₅⁻, to give M(II) with 2 × 5-aminotetrazolate, at a net charge of 0", "Binding of L, with a charge of −1, to give Cd(II) with 2 × L, at a net charge of 0", "Binding of CH₂N₅⁻, to give Cd(II) with n × 5-aminotetrazolate, at a net charge of +2 − n"], "method": {"solvent": "There are two models of the water, both inside a continuum. The fuller one gives each solute 12 explicit outer waters, beyond any that are bound to its centre. The other has no outer waters. The continuum has no hydrogen bonds, and hydrates small or highly charged ions too weakly, so without outer waters a reaction that neutralises charge is often too favourable by many powers of ten.", "structures": "The learned potential OrbMol-v2, with a cheap continuum and corrections from DFT, searched the number of bound waters, the donors, the protons' places, the shape and the conformation. The lowest forms were then relaxed in B3LYP-D4 by PySCF, in C-PCM water with SMD's radii, with def2-SVP on H to F, def2-TZVP on heavier atoms (less the main groups' f functions), and diffuse functions on N, chalcogens and halogens. They were ranked by their free energy in ωB97M-V, the main method, less 8 kJ/mol for each bound water, which is our estimate of its gain from outer waters. The lowest was given outer waters, as were any close second and any likely form with one or two more bound waters, which may last only among outer ones. The lowest of those was then taken, by that method and the potential's vibrations, or by DFT's own where those were in doubt. It's used in every method. The model with no outer waters uses the form from which that cluster was begun, which needn't be its own lowest. Except under its clusters, a species is described below as it is with no outer waters.", "outer_waters": "The learned potential searched about 250 arrangements of the outer waters on that form, and B3LYP-D4 relaxed the whole of the likeliest cluster in which the solute keeps its protons and ligands. Its vibrations are from one-sided differences of DFT's forces, less the potential's estimate of their anharmonic error. A solute X has the chemical potential of X(H₂O)₁₂, less that of (H₂O)₁₂ at a twelfth of the liquid's concentration. One minimum so stands for the liquid's many arrangements. Bound waters may come off as it relaxes, which leaves more than 12 outer ones, and those further ones are subtracted at water's own chemical potential. The solute's conformation isn't searched again among the waters, so it may keep an inner hydrogen bond that they would really open. A free ligand, or an ion with only water's ligands, usually has the mean of two or three independent searches. Any CCSD(T) value with outer waters is ωB97M-V's, plus what CCSD(T) changes in the reaction without them, in which each proton is for this counted as H₃O⁺ less H₂O. There is none if a species has another form among the waters.", "free_energies": "All methods share the terms for nuclear motion: a rigid rotor with B3LYP-D4's unscaled harmonic vibrations, from differences of its forces, with Grimme's free-rotor entropy for modes under about 100 cm⁻¹. Small imaginary wavenumbers, which waters' nearly free turns often give, count as real. The terms include the spin's multiplicity and the symmetry number, which for a complex and its clusters is that of its donors on the nearest ideal polyhedron, halved if it's chiral and its ligand isn't. A linear complex has the whole molecule's, if that is larger. Other forms, conformers and orbital degeneracy aren't counted. Solutes are at 1 mol/L, and water is the pure liquid.", "energies": "Final energies are single points by PySCF, in the def2-TZVPD basis with density fitting, in SMD's continuum of water at 25 °C, with SMD18's radii for Br and I and at least 2 Å for each metal. Elements past Kr have def2's scalar-relativistic core potentials, and there is no other relativity, no spin–orbit coupling and no counterpoise correction. The second continuum is C-PCM, with 1.2 times the van der Waals radii (1.32 Å for H, and at least 2.4 Å for metals) and no surface tensions. The values in a vacuum are on the same structures. There most ions with two or more negative charges don't bind their last electrons, which only the basis holds in.", "water": "With outer waters, a water molecule's chemical potential is the step from (H₂O)₁₂ to (H₂O)₁₃, by the means of about 16 searches of each. Without them, it's that of one molecule in the continuum, at 55.34 mol/L.", "properties": "Charges, spins and Wiberg's bond orders are of ωB97M-V's orbitals in SMD, in intrinsic atomic orbitals that are built on the free atoms' Hartree–Fock orbitals. The frontier levels are that calculation's too, where the lowest empty one is often a diffuse state, and the dipole is about the centre of mass.", "tests": "Of 464 species that were searched again with twice the starts, 13 came out over 14 kJ/mol lower with outer waters, which is 2.5 powers of ten in a constant, and 13 as much higher. The largest fall was 25 kJ/mol. Of 925 searches of outer waters on ions that had several, 1 ended over 25 kJ/mol above their middle one, or the lower of two. Such a stray is left out, but wouldn't be noticed in a complex with a ligand, which nearly always has only one. In 189 reactions with no outer waters, ωB97M-V/def2-QZVPPD was 2.9 kJ/mol from the main method on average (4.2% of their free energies' mean size). In 189 reactions with no outer waters, ωB97M-V by Psi4 was 0.9 kJ/mol from the main method on average (1.3% of their free energies' mean size).", "runs": "The runs below include those on rival forms, whose warnings needn't apply to the forms that are used."}, "free_energy's_parts_kJ_per_mol": {"ωB97M-V energy in a vacuum": -601.4, "ωB97M-V SMD solvation": 546.2, "B3LYP-D4 nuclear motion, with spin and symmetry": 35.3, "total with no outer waters": -19.8, "ωB97M-V change to the model with outer waters": 17.6, "total with 12 outer waters": -2.2}, "species": [{"species": "[Cd(CH₂N₅)(H₂O)₅]⁺", "spin": "singlet", "coordination_number": 6, "shape": "distorted octahedral", "opposite_each_other": ["H₂O and H₂O", "H₂O and H₂O", "H₂O and ring N (like atom 1) of CH₂N₅"], "bonds_to_the_centre": [{"donor": "ring N (like atom 1) of CH₂N₅", "B3LYP-D4_lengths_Å": [2.246], "ωB97M-V_bond_orders": [0.19]}, {"donor": "H₂O", "B3LYP-D4_lengths_Å": [2.317, 2.359, 2.367, 2.414, 2.419], "ωB97M-V_bond_orders": [0.12, 0.1, 0.09, 0.09, 0.09]}], "ωB97M-V_charges_e": {"Cd": 1.58, "CH₂N₅": -0.79, "H₂O, on average": 0.04}, "most_positive_proton": {"on": "O", "ωB97M-V_charge_e": 0.434, "B3LYP-D4_bond_length_Å": 0.972}, "ωB97M-V_levels_eV": {"highest filled": -9.126, "lowest empty": 0.364}, "ωB97M-V_dipole_D": 23.91, "ωB97M-V_SMD_solvation_energy_kJ_per_mol": -447.4, "B3LYP-D4_zero_point_energy_kJ_per_mol": 457.3, "symmetry_number": 4, "searched": {"relaxations by the learned potential": 660, "constitutions ranked by DFT": 87, "forms that DFT began to relax": 15}, "other_forms": [{"form": "[Cd(CH₂N₅)(H₂O)₅]⁺", "spin": "singlet", "shape": "octahedral", "donors": {"ring N (like atom 2) of CH₂N₅": 1, "H₂O": 5}}, {"form": "[Cd(CH₂N₅)(H₂O)₄]⁺", "spin": "singlet", "shape": "square pyramidal", "donors": {"ring N (like atom 1) of CH₂N₅": 1, "H₂O": 4}}], "forms_compared_with_outer_waters": {"about": "Each is from its own search, and as DFT left it. Their free energies are by ωB97M-V and the learned potential's vibrations, and are unsure by about 10 kJ/mol. ", "forms": [{"form": "[Cd(CH₂N₅)(H₂O)₅]⁺", "spin": "singlet", "shape": "octahedral", "donors": {"ring N (like atom 1) of CH₂N₅": 1, "H₂O": 5}, "free_energy_kJ_per_mol": 0}, {"form": "[Cd(CH₂N₅)(H₂O)₅]⁺", "spin": "singlet", "shape": "octahedral", "donors": {"ring N (like atom 2) of CH₂N₅": 1, "H₂O": 5}, "free_energy_kJ_per_mol": 10}, {"form": "[Cd(CH₂N₅)(H₂O)₆]⁺", "spin": "singlet", "shape": "capped octahedral", "donors": {"ring N (like atom 2) of CH₂N₅": 1, "H₂O": 6}, "free_energy_kJ_per_mol": 25}]}, "its_clusters_with_outer_waters": [{"hydrogen_bonds_given_to_the_outer_waters": 10, "hydrogen_bonds_taken_from_them": 5, "ωB97M-V_charge_on_them_e": 0.33, "B3LYP-D4_bonds_to_the_centre_Å": {"ring N (like atom 1) of CH₂N₅": [2.277], "H₂O": [2.359, 2.362, 2.386, 2.388, 2.395]}, "ωB97M-V_chemical_potential_less_that_with_no_outer_waters_kJ_per_mol": -28.9}]}, {"species": "CH₂N₅⁻", "spin": "singlet", "most_positive_proton": {"on": "N", "ωB97M-V_charge_e": 0.323, "B3LYP-D4_bond_length_Å": 1.018}, "ωB97M-V_most_negative_donor's_charge_e": -0.46, "ωB97M-V_levels_eV": {"highest filled": -8.246, "lowest empty": 1.527}, "ωB97M-V_dipole_D": 6.86, "ωB97M-V_SMD_solvation_energy_kJ_per_mol": -283.6, "B3LYP-D4_zero_point_energy_kJ_per_mol": 131.9, "symmetry_number": 1, "searched": {"relaxations by the learned potential": 176, "constitutions ranked by DFT": 1, "forms that DFT began to relax": 3}, "its_clusters_with_outer_waters": [{"hydrogen_bonds_given_to_the_outer_waters": 1, "hydrogen_bonds_taken_from_them": 5, "ωB97M-V_charge_on_them_e": -0.41, "ωB97M-V_chemical_potential_less_that_with_no_outer_waters_kJ_per_mol": 4.0}, {"hydrogen_bonds_given_to_the_outer_waters": 1, "hydrogen_bonds_taken_from_them": 6, "ωB97M-V_charge_on_them_e": -0.39, "ωB97M-V_chemical_potential_less_that_with_no_outer_waters_kJ_per_mol": 0.6}, {"hydrogen_bonds_given_to_the_outer_waters": 2, "hydrogen_bonds_taken_from_them": 6, "ωB97M-V_charge_on_them_e": -0.38, "ωB97M-V_chemical_potential_less_that_with_no_outer_waters_kJ_per_mol": 3.7}]}, {"species": "[Cd(CH₂N₅)₂(H₂O)₄]", "spin": "singlet", "coordination_number": 6, "shape": "distorted octahedral", "opposite_each_other": ["H₂O and H₂O", "H₂O and H₂O", "ring N (like atom 2) of CH₂N₅ and ring N (like atom 2) of CH₂N₅"], "bonds_to_the_centre": [{"donor": "ring N (like atom 2) of CH₂N₅", "B3LYP-D4_lengths_Å": [2.238, 2.239], "ωB97M-V_bond_orders": [0.2, 0.2]}, {"donor": "H₂O", "B3LYP-D4_lengths_Å": [2.44, 2.441, 2.444, 2.444], "ωB97M-V_bond_orders": [0.08, 0.07, 0.08, 0.07]}], "ωB97M-V_charges_e": {"Cd": 1.55, "CH₂N₅, on average": -0.77, "H₂O, on average": -0.0}, "most_positive_proton": {"on": "O", "ωB97M-V_charge_e": 0.423, "B3LYP-D4_bond_length_Å": 0.97}, "ωB97M-V_levels_eV": {"highest filled": -8.76, "lowest empty": 0.678}, "ωB97M-V_dipole_D": 8.62, "ωB97M-V_SMD_solvation_energy_kJ_per_mol": -153.9, "B3LYP-D4_zero_point_energy_kJ_per_mol": 535.5, "symmetry_number": 8, "searched": {"relaxations by the learned potential": 308, "constitutions ranked by DFT": 32, "forms that DFT began to relax": 9}, "other_forms": [{"form": "[Cd(CH₂N₅)₂(H₂O)₃]", "spin": "singlet", "shape": "trigonal bipyramidal", "donors": {"ring N (like atom 1) of CH₂N₅": 1, "ring N (like atom 2) of CH₂N₅": 1, "H₂O": 3}}, {"form": "[Cd(CH₂N₅)₂(H₂O)₂]", "spin": "singlet", "shape": "tetrahedral", "donors": {"ring N (like atom 1) of CH₂N₅": 2, "H₂O": 2}}], "B3LYP-D4_harmonic_wavenumbers_cm⁻¹": "18 20 44 51 53 63 77 89 90 99 105 112 130 145 164 166 182 226 228 246 246 287 291 301 304 320 324 344 346 426 430 434 436 446 457 541 542 712 718 719 724 757 758 774 779 788 789 1056 1057 1098 1099 1107 1108 1197 1198 1255 1256 1304 1306 1466 1466 1541 1542 1582 1583 1584 1585 1616 1617 3457 3461 3530 3538 3551 3551 3654 3654 3802 3804 3804 3806", "B3LYP-D4_atoms_Å": "Cd 0.000 0.000 0.000; N -5.526 -0.556 -0.086; C -4.291 0.044 -0.081; N -3.126 -0.611 0.022; N -2.208 0.359 -0.087; N -2.770 1.524 -0.246; N -4.093 1.369 -0.249; H -5.568 -1.464 0.370; H -6.301 0.053 0.161; N 5.277 -0.611 1.628; C 4.173 -0.601 0.812; N 2.927 -0.322 1.220; N 2.208 -0.365 0.090; N 2.959 -0.651 -0.936; N 4.215 -0.809 -0.521; H 6.067 -1.146 1.277; H 5.086 -0.776 2.613; O 0.454 0.338 2.373; O -0.068 2.402 -0.430; O -0.881 -2.245 0.391; O 0.505 -0.426 -2.353; H 1.412 0.106 2.357; H 0.031 -0.351 2.910; H -1.040 2.537 -0.387; H 0.296 2.910 0.312; H -0.656 -2.859 -0.325; H -1.836 -2.033 0.267; H 0.098 -1.249 -2.667; H 1.463 -0.629 -2.264", "forms_compared_with_outer_waters": {"about": "Each is from its own search, and as DFT left it. Their free energies are by ωB97M-V and the learned potential's vibrations, and are unsure by about 10 kJ/mol. ", "forms": [{"form": "[Cd(CH₂N₅)₂(H₂O)₄]", "spin": "singlet", "shape": "octahedral", "donors": {"ring N (like atom 2) of CH₂N₅": 2, "H₂O": 4}, "free_energy_kJ_per_mol": 0}, {"form": "[Cd(CH₂N₅)₂(H₂O)₃]", "spin": "singlet", "shape": "square pyramidal", "donors": {"ring N (like atom 1) of CH₂N₅": 1, "ring N (like atom 2) of CH₂N₅": 1, "H₂O": 3}, "free_energy_kJ_per_mol": 12}]}, "its_clusters_with_outer_waters": [{"hydrogen_bonds_given_to_the_outer_waters": 6, "hydrogen_bonds_taken_from_them": 7, "ωB97M-V_charge_on_them_e": -0.15, "B3LYP-D4_bonds_to_the_centre_Å": {"ring N (like atom 2) of CH₂N₅": [2.292, 2.3], "H₂O": [2.346, 2.363, 2.438, 2.446]}, "ωB97M-V_chemical_potential_less_that_with_no_outer_waters_kJ_per_mol": -17.6}], "the_first_cluster's_B3LYP-D4_atoms_Å": "Cd 0.000 0.000 0.000; N -5.447 -0.733 -0.991; C -4.310 -0.132 -0.533; N -3.069 -0.614 -0.701; N -2.271 0.325 -0.164; N -2.977 1.308 0.302; N -4.271 1.060 0.092; H -5.387 -1.735 -1.150; H -6.314 -0.435 -0.551; N 4.751 -2.958 0.520; C 3.725 -2.263 -0.054; N 2.793 -1.585 0.631; N 2.030 -1.017 -0.311; N 2.462 -1.325 -1.498; N 3.536 -2.108 -1.380; H 5.178 -3.673 -0.061; H 4.608 -3.226 1.498; O 0.317 0.414 2.287; O 0.598 2.251 -0.400; O -0.816 -2.245 0.486; O 0.098 -0.130 -2.441; H 0.915 -0.245 2.715; H -0.532 0.400 2.804; H -0.032 2.678 -1.001; H 0.524 2.740 0.464; H -0.277 -2.961 0.044; H -1.707 -2.288 0.100; H -0.604 -0.757 -2.732; H 0.946 -0.616 -2.526; O 1.944 -1.640 3.214; H 1.149 -2.223 3.223; H 2.266 -1.646 2.266; O -2.314 3.043 2.370; H -2.526 2.524 1.553; H -3.102 3.619 2.523; O 0.718 -4.117 -0.641; H 0.455 -5.014 -0.387; H 0.505 -4.045 -1.607; O -4.627 4.525 2.633; H -4.997 4.503 3.529; H -5.221 3.941 2.095; O -2.026 0.619 3.619; H -1.904 0.671 4.578; H -2.205 1.546 3.325; O 4.778 -3.292 -3.559; H 4.188 -4.011 -3.829; H 4.323 -2.874 -2.778; O 0.428 3.206 2.122; H 0.572 2.266 2.367; H -0.544 3.318 2.249; O 0.048 -3.699 -3.237; H -0.305 -4.480 -3.690; H -0.721 -3.090 -3.143; O -0.485 -2.972 3.130; H -0.493 -3.940 3.152; H -0.692 -2.736 2.195; O 4.128 -3.418 3.494; H 3.343 -2.826 3.515; H 3.771 -4.304 3.657; O -2.000 -1.870 -2.921; H -2.579 -1.660 -3.669; H -2.457 -1.518 -2.110; O -6.126 2.877 1.034; H -5.492 2.188 0.688; H -6.789 2.380 1.537"}], "run_times": ["a search by a learned potential (OrbMol-v2, with a cheap continuum), with single points by B3LYP-D4 in C-PCM water in PySCF (27 atoms): 349 s on 16 vCPUs (Intel Xeon).", "relaxation of the likeliest forms by B3LYP-D4 in C-PCM water, in PySCF, 3 runs (24 to 27 atoms): 646 to 1,198 s each on 8 vCPUs (AMD EPYC, Intel Xeon).", "a search by a learned potential (OrbMol-v2, with a cheap continuum), with single points and forces by B3LYP-D4 in C-PCM water in PySCF, 3 runs (27 to 32 atoms): 636 to 1,371 s each on 16 vCPUs (AMD EPYC).", "a search by a learned potential (OrbMol-v2, with a cheap continuum), with single points by B3LYP-D4 in C-PCM water in PySCF, 2 runs (3 to 8 atoms): 18 to 96 s each on 8 vCPUs (AMD EPYC).", "relaxation of the likeliest forms by B3LYP-D4 in C-PCM water, in PySCF, 2 runs (3 to 8 atoms): 17 to 67 s each on 4 vCPUs (AMD EPYC).", "vibrations by B3LYP-D4 in C-PCM water, in PySCF, 2 runs (3 to 8 atoms): 5 to 66 s each on 4 vCPUs (AMD EPYC).", "def2-TZVPD single points in PySCF, in four functionals in SMD water, and in ωB97M-V also in C-PCM and a vacuum, 9 runs (3 to 24 atoms): 11 to 973 s each on 4 vCPUs (AMD EPYC, Intel Xeon).", "vibrations by B3LYP-D4 in C-PCM water, in PySCF, 5 runs (21 to 26 atoms): 391 to 1,150 s each on 16 vCPUs (AMD EPYC, Intel Xeon).", "a search for forms with more bound waters by a learned potential (OrbMol-v2, with a cheap continuum), with single points by B3LYP-D4 in C-PCM water in PySCF, 2 runs (27 to 32 atoms): 144 to 238 s each on 8 vCPUs (AMD EPYC).", "a search of outer waters by a learned potential (OrbMol-v2, with a cheap continuum), 9 runs (44 to 68 atoms): 732 to 1,892 s each on 32 vCPUs (AMD EPYC, Intel Xeon).", "relaxation with outer waters by B3LYP-D4 in C-PCM water, in PySCF, 5 runs (44 to 60 atoms): 413 to 1,009 s each on 16 vCPUs (AMD EPYC, Intel Xeon).", "def2-TZVPD single points in PySCF, in three functionals in SMD water, 5 runs (60 to 65 atoms): 1,034 to 1,456 s each on 32 vCPUs (AMD EPYC, Intel Xeon).", "relaxation with outer waters by B3LYP-D4 in C-PCM water, in PySCF, 4 runs (62 to 68 atoms): 854 to 1,480 s each on 32 vCPUs (AMD EPYC, Intel Xeon).", "vibrations with outer waters by B3LYP-D4 in C-PCM water, in PySCF, 10 runs (44 to 65 atoms): 1,327 to 6,834 s each on 32 vCPUs (AMD EPYC, Intel Xeon).", "def2-TZVPD single points in PySCF, in three functionals in SMD water, 3 runs (44 atoms): 691 to 751 s each on 16 vCPUs (Intel Xeon).", "relaxation of the likeliest forms by B3LYP-D4 in C-PCM water, in PySCF (29 atoms): 1,009 s on 16 vCPUs (AMD EPYC).", "def2-TZVPD single points in PySCF, in four functionals in SMD water, and in ωB97M-V also in C-PCM and a vacuum, 3 runs (23 to 29 atoms): 516 to 1,274 s each on 8 vCPUs (AMD EPYC).", "vibrations by B3LYP-D4 in C-PCM water, in PySCF (29 atoms): 767 s on 32 vCPUs (AMD EPYC).", "def2-TZVPD single points in PySCF, in three functionals in SMD water (68 atoms): 1,162 s on 60 vCPUs (Intel Xeon)."]}